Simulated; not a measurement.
{"formula": "MgPdAgGa", "space_group": "F-43m", "property": "surface energy and work function", "of": {"face": "(1 1 1)", "terminations": ["half a plane of Ag, with Ga at 0.91 Å beneath it as cut", "half a plane of Ag, with Mg at 0.91 Å beneath it as cut"]}, "method": {"name": "r²SCAN on a slab", "program": "dft", "known_error": "In our r²SCAN tests, work functions were 0.2 eV too low on average and up to 0.7 (37 faces of 16 crystals), and five elements' mean surface energies within 21% of measurement; compounds' are untested."}, "notes": ["The surface stress is rough: in our test on one face of a metal, it went from 0.8 to 1.9 N/m with the mesh and the thickness.", "The cut leaves half of one plane on each side, and a face that ends in a whole plane can have very different values.", "The cut breaks 17.3 Mg–Ga (3.16 Å), 17.3 Pd–Ag (3.16 Å), 11.5 Ag–Ga (2.74 Å), 11.5 Mg–Ag (2.74 Å), 5.8 Mg–Pd (2.74 Å) and 5.8 Pd–Ga (2.74 Å) bonds per nm², for the two new faces together.", "The slab's two sides differ, so its energy and stress are their means, and any pair of numbers is in the order of the terminations.", "The slab is bare and stoichiometric. A learned potential (PET-OMat) chose its cut and starting positions, from which r²SCAN relaxed it, with its middle held. A reconstruction may have been missed, and no other thickness was tried."], "values": {"mean_surface_energy_J_per_m2": 1.1, "work_function_eV": [4.32, 3.82], "mean_tensile_surface_stress_averaged_over_directions_N_per_m": 2.0, "outer_atoms_move_out_from_slab_middle_A": [{"Ag": -0.26}, {"Ag": -0.31}]}, "structure": {"cell": {"a": 6.327}, "sites": [["Mg", "4a", 0, 0, 0], ["Pd", "4c", 0.25, 0.25, 0.25], ["Ag", "4d", 0.75, 0.75, 0.75], ["Ga", "4b", 0.5, 0.5, 0.5]], "relaxed_in": "r²SCAN", "starting_structure": "a calculated one from the Open Quantum Materials Database", "slab": {"atoms": 32, "thickness_A": 14.6, "surface_cell": {"a": 4.47, "b": 7.75, "gamma": 90.0}}}, "ground_state": {"method": "r²SCAN", "program": "dft", "energy_above_hull_meV_per_atom": 40, "magnetic_order": "none"}, "notes_on_the_results": {"notes": ["Another cut of this face gives 1.09 J/m², as the mean of its two sides."]}, "run_times": {"this_property": ["The learned potential PET-OMat, first guess at the structure, which DFT may not use (4 atoms): 5 s on 4 vCPUs (AMD EPYC).", "The learned potential PET-OMat, screening and relaxations of candidate slabs, 3 runs (at most 112 atoms): from 35 s (1 face) to 2.5 min (8 faces) on 16 vCPUs, summing to 3.9 min.", "r²SCAN relaxation in a fixed cell, 5 runs (cell with vacuum): from 9 s (16 atoms, 81 k-points, 4 steps) to 52 s (32 atoms, 45 k-points, 4 steps) on 16 vCPUs, summing to 2.6 min.", "r²SCAN single point, 6 runs: from 13 s (16 atoms, 169 k-points, cell with vacuum) to 45 s (20 atoms, 169 k-points, cell with vacuum) on 16 vCPUs, summing to 3.5 min.", "r²SCAN single point, 4 runs: from 30 s (4 atoms, 3,042 k-points) to 60 s (4 atoms, 3,393 k-points) on 4 vCPUs (AMD EPYC), summing to 2.9 min.", "Together these used 2.8 vCPU-hours.", "These runs were for 5 cuts of its faces together."]}}